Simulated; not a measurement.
{"formula": "Sc3Cu2Ga4", "space_group": "C2/m", "property": "relaxed structure and formation energy", "method": {"name": "r²SCAN", "program": "dft", "known_error": "On alloys and other crystals with few anions or none in our tests, it missed measured formation enthalpies by 0.05 eV per atom and volumes by 1.5% on average. Its competing phases and elements may have used any of our builds. Put on one zero, their energies agreed within 0.13 meV per atom in nine of ten, but about one magnetic run in fifty ended in another state."}, "notes": ["A learned potential took the relaxation's first steps, and DFT finished it. No distortion of lower symmetry was looked for, except any that an order of spins or orbitals brings, so the crystal may be unstable against one.", "The hull is built from a list of measured and predicted phases of these elements, in the same method. Most of those were relaxed by a learned potential and then loosely by DFT, which in a few left the potential's cell as it was.", "In our tests the cohesive energies of 22 transition metals missed by 0.4 eV per atom on average, and a compound carries its elements' errors in proportion.", "The states at the Fermi level are averaged over about 0.1 eV.", "A label such as Sc1 counts that element's sites, in the structure's order.", "The formation energy is relative to hcp Sc (ferromagnetic in r²SCAN, unlike the real metal; the moments lower that metal by about 40 meV per Sc atom), fcc Cu and α-Ga.", "Our list of phases has no other structure of this formula, so none was compared."], "values": {"formation_energy_eV_per_atom": -0.589, "energy_above_hull_meV_per_atom": 17, "cohesive_energy_eV_per_atom": 4.06, "band_gap_eV": 0.0, "states_at_fermi_level_per_eV_per_atom": 0.46, "unenhanced_sommerfeld_coefficient_mJ_per_K2_per_mol_of_atoms": 1.1, "density_g_per_cm3": 5.92, "volume_Å3_per_atom": 16.85, "magnetic_order": "none", "dimensions_of_bonding": 3, "is_polar": false, "nearest_neighbours_Å": {"Cu–Ga": 2.41, "Sc–Ga": 2.82, "Sc–Cu": 2.86}, "neighbours": {"Sc1": "8 Ga (2 at 2.82, 2 at 2.93 and 4 at 2.99 Å), 4 Cu at 2.91 Å and 2 Sc at 3.28 Å", "Sc2": "4 Cu (1 at 2.86, 2 at 2.95 and 1 at 2.96 Å), 8 Ga at 2.88 to 3.17 Å and 2 Sc at 3.24 and 3.28 Å", "Cu": "3 Ga (1 at 2.41 and 2 at 2.42 Å) and 6 Sc at 2.86 to 2.96 Å", "Ga1": "2 Cu at 2.42 Å, 2 Ga at 2.52 and 2.96 Å and 6 Sc at 2.82 to 2.99 Å", "Ga2": "1 Cu at 2.41 Å, 3 Ga (2 at 2.53 and 1 at 2.96 Å) and 6 Sc at 2.88 to 3.17 Å"}, "shortest_distances_of_other_pairs_Å": {"Cu–Cu": 3.99}, "lowest_mixture_of_other_formulas": [{"formula": "Sc2CuGa3", "space_group": "P3m1", "share_of_atoms": 0.667, "formation_energy_eV_per_atom": -0.629, "structure_is_by_analogy": true}, {"formula": "ScCuGa", "space_group": "Imm2", "share_of_atoms": 0.333, "formation_energy_eV_per_atom": -0.561, "structure_is_from": "Alexandria"}], "energy_above_that_mixture_meV_per_atom": 17}, "structure": {"cell": {"a": 9.827, "b": 4.227, "c": 8.016, "beta": 114.4}, "sites": [["Sc", "2a", 0, 0, 0], ["Sc", "4i", 0.33, 0, 0.3444], ["Cu", "4i", 0.3972, 0, 0.7273], ["Ga", "4i", 0.04, 0, 0.3693], ["Ga", "4i", 0.2666, 0, 0.9234]], "relaxed_in": "r²SCAN", "before_relaxation": {"source": "a calculated one from the Alexandria database", "space_group": "C2/m", "cell": {"a": 9.869, "b": 4.289, "c": 8.088, "beta": 115.17}, "sites": [["Sc", "2a", 0, 0, 0], ["Sc", "4i", 0.3314, 0, 0.3422], ["Cu", "4i", 0.3954, 0, 0.7251], ["Ga", "4i", 0.0432, 0, 0.3719], ["Ga", "4i", 0.2677, 0, 0.9249]]}}, "notes_on_the_results": {"notes": ["No lower state came from starting with parallel or opposed spins."]}, "run_times": {"relaxation_and_ground_state": ["The learned potential PET-MAD, first guess at the structure, which DFT may not use (9 atoms): 13 s on 4 vCPUs (Intel Xeon).", "r²SCAN single point, 3 runs (9 atoms): from 12 s to 16 s (both of those: 240 k-points, light settings) on 4 vCPUs (AMD EPYC), summing to 44 s.", "r²SCAN single point, 9 runs: from 5 s (9 atoms, 240 k-points, spin-polarised, light settings) to 17 s (18 atoms, 120 k-points, spin-polarised, light settings) on 16 vCPUs (AMD EPYC), summing to 1.8 min.", "r²SCAN relaxation (9 atoms, 240 k-points, 7 steps): 17 s on 16 vCPUs (AMD EPYC).", "r²SCAN single point with band energies (9 atoms, 288 k-points, bands at 414 k-points): 16 s on 16 vCPUs (AMD EPYC).", "Together these used 42 vCPU-minutes."]}}